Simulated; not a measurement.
{"formula": "NaCuSc2Se4", "space_group": "Cmcm", "property": "refractive index and optical absorption", "method": {"name": "r²SCAN by independent particles, moved to HSE06's gap, without excitons, local fields, phonons or spin–orbit coupling", "program": "dft", "known_error": "In our tests on 54 crystals with direct gaps over 1.2 eV, it missed the refractive index measured below the gap by 3% on average, while Abbe numbers were about a quarter too high, and absorption near the edge was often only half the measured."}, "notes": ["The onsets share the error of HSE06's gap. In our tests on 80 compounds of Cu or Ag, HSE06 missed the measured gap by 0.35 eV on average, and was usually too narrow.", "Coordinates of k are in the reciprocal axes of the conventional cell.", "The remaining notes are on the crystal's structure and ground state.", "r²SCAN puts Cu's and Ag's filled d levels too high, so such a compound's gap is typically 0.6 to 1.1 eV too narrow, and can close."], "caution": "Some of these results are doubtful; see the notes after them.", "values": {"refractive_index_at_long_wavelengths": 2.78, "electronic_permittivity": 7.75, "refractive_index_at_589_nm": 3.22, "refractive_index_at_589_nm_by_polarisation": {"along a": 3.16, "along b": 3.23, "along c": 3.28}, "birefringence_at_long_wavelengths": 0.125, "birefringence_at_589_nm": 0.12, "abbe_number": null, "onset_of_direct_absorption_at_1_per_μm_eV": 1.91, "onset_above_band_gap_eV": 0.52, "onset_of_direct_absorption_at_10_per_μm_eV": 2.66, "direct_absorption_at_589_nm_per_μm": 2.7, "efficiency_of_an_ideal_solar_cell_0.5_μm_thick_by_direct_absorption_percent": 20.1}, "structure": {"cell": {"a": 3.872, "b": 13.002, "c": 13.766}, "sites": [["Na", "4c", 0, 0.1218, 0.25], ["Cu", "4c", 0, 0.8431, 0.25], ["Sc", "8f", 0, 0.3671, 0.0686], ["Se", "4a", 0, 0, 0], ["Se", "4c", 0, 0.451, 0.25], ["Se", "8f", 0, 0.2691, 0.6109]], "relaxed_in": "r²SCAN", "starting_structure": "a calculated one from the Alexandria database"}, "ground_state": {"method": "r²SCAN", "program": "dft", "energy_above_hull_meV_per_atom": 23, "magnetic_order": "none"}, "notes_on_the_results": {"notes": ["Every transition is moved up by 0.68 eV, which makes the least direct gap 1.60 eV, as in HSE06. The band gap in HSE06 is 1.39 eV, and without phonons nothing is absorbed between the two.", "The transition across r²SCAN's least direct gap, at a point near k = (0, 0.67, 0), is weak: its Kane energy 2|p|²/m is 0.05 eV, as a mean over polarisations (0.16 along a, 0.00 along b and 0.00 along c). The first transition at that point whose mean Kane energy is 1 eV or more lies 1.71 eV higher.", "Direct absorption that is under 1 per μm, but can still matter in a thick piece, begins at the least direct gap of 1.60 eV.", "Some polarisation reaches 1 per μm at 1.63 eV, and at 2.03 eV all of them do, a spread of 0.40 eV. By axis, it is first reached at 1.63 eV along a, 1.93 eV along b and 2.03 eV along c. In between, the strongest absorption falls back to 1.9 per μm, at 1.95 eV.", "Up to 9 eV, the mean ε₂, smoothed by 0.1 eV, has peaks of 11 at 3.2 eV and 7.1 at 7.1 eV.", "Light of 589 nm lies above the direct gap, so the index there is the real part of a complex one, which we haven't tested and which can change fast with the wavelength. The mean index rises by 0.4793 from 656 to 486 nm, for an Abbe number of 4.6, which doesn't count, since the crystal absorbs at or near those wavelengths.", "Sunlight (AM1.5G) offers 33.3 mA/cm² above the band gap of 1.39 eV, of which a film 500 nm thick on a mirror, with no reflection at its front, absorbs 20.2 by direct transitions. With only the radiative loss of a perfect absorber with that gap, a film's efficiency would be 20.1%."]}, "run_times": {"this_property": ["HSE06 single point with band energies (16 atoms, 40 k-points, bands at 4 k-points): 81 s on 16 vCPUs (Intel Xeon).", "r²SCAN single point with independent-particle optics (16 atoms, 96 k-points, 200 bands, k·p interpolation between the k-points): 2.7 min on 4 vCPUs (Intel Xeon).", "r²SCAN single point with independent-particle optics (16 atoms, 96 k-points, 1 k-point for the optics, 44 empty bands): 67 s on 4 vCPUs (Intel Xeon).", "Together these used 37 vCPU-minutes."]}}